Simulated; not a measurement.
{"formula": "In", "space_group": "I4/mmm", "property": "relaxed structure and ground state", "method": {"name": "LAK", "program": "VASP 6.6.1", "in_general": "The crystal is relaxed with density functional theory in VASP, a plane-wave PAW code, using LAK, a meta-GGA functional, with spin. DFT starts from a learned potential's guess (PET-MAD or PET-OMat) where that lies near the starting structure, and from the starting structure too where the guess goes far. A few collinear magnetic orders are tried wherever a moment survives, and the relaxation keeps the starting symmetry unless such an order lowers it. All this is at 0 K, for perfectly ordered crystals, without zero-point energy, spin–orbit coupling, a Hubbard U or long-range dispersion forces. VASP gives the energies, forces and stresses, and our own optimiser moves the atoms and the cell, with the stress corrected for the finite cutoff."}, "structure": {"cell": {"a": 3.308, "c": 5.316}, "sites": [["In", "2a", 0, 0, 0]], "relaxed_in": "LAK", "starting_structure": "a measured one from the Crystallography Open Database", "before_relaxation": {"space_group": "I4/mmm", "cell": {"a": 3.251, "c": 4.947}, "sites": [["In", "2a", 0, 0, 0]]}}, "values": {"volume_Å3_per_atom": 29.09, "density_g_per_cm3": 6.55, "formation_energy_eV_per_atom": -0.001, "band_gap_eV": 0.0, "magnetic_order": "none"}, "measured": ["Measured at an unlisted temperature: a = 3.251 Å and c = 4.947 Å (Moshopoulou et al., Acta Crystallographica B, 2006; COD 2100456). The relaxed volume is 11.3% larger."], "notes_on_the_results": {"notes": ["Relaxed In: space group I4/mmm, 1 atom in the primitive cell, 29.09 Å³ per atom, 6.55 g/cm³", "Neighbours: In has 12 In (4 at 3.31 and 8 at 3.54 Å) [cuboctahedron].", "Formation energy: −0.001 eV per atom, from tetragonal In (space group I4/mmm).", "Magnetism: no moments survive from a start with parallel spins.", "Band gap (LAK): none, so it is a metal. The density of states at the Fermi level, averaged over about 0.1 eV, is 0.43 per eV per atom."]}, "run_times": {"this_calculation": ["VASP, LAK single point (1 atom, 200 k-points, spin-polarised, light settings): 31 s on 4 vCPUs (AMD EPYC).", "The learned potential PET-OMat, finite-difference Hessian to precondition DFT's relaxation, 2 runs (1 atom): 7 to 10 s each on 4 vCPUs (AMD EPYC).", "VASP, LAK relaxation, 2 runs (1 atom): 4.2 min (2,000 k-points, 6 steps) and 4.9 min (16×16×16 k-mesh, 5 steps) on 4 vCPUs (AMD EPYC).", "VASP, LAK single point with band energies (1 atom, 12×12×12 k-mesh, bands at 349 k-points): 75 s on 4 vCPUs (AMD EPYC).", "Together these used 44 vCPU-minutes."]}}